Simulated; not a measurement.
{"formula": "ScNiIrAl", "space_group": "F-43m", "property": "optical response and colour of a metal", "method": {"name": "r²SCAN", "program": "dft", "known_error": "In our tests on 21 metals, its reflectance near 633 nm missed the measured one by 4 percentage points in the median, but by 19 to 28 in copper, TiN and AuAl₂, and in an earlier test by 38 in VN."}, "notes": ["The spectrum is that of independent particles, without local fields or spin–orbit coupling. The free electrons' damping isn't calculated, but taken as 0.1 eV. The transitions between bands are smeared by 0.1 eV, and their lifetimes, which would smooth peaks and dips, are left out.", "A reflectance is a flat surface's at normal incidence, and the colour is that of its mirror reflection in daylight. They and ε are means over polarisations. The film is free-standing and has that mean ε, and the sunlight is AM1.5G. The sphere is far smaller than the wavelength, and a value for a range is a mean over photon energy. The dip is the lowest clear local minimum from 390 to 750 nm, and its place is only rough.", "These are the figures of the magnetic order that is given, and can change much with that order. The plasma energy and colour can be far off if the moments are false.", "The lowest plasmon is taken as the first energy at which ε₁ rises through zero with an ε₂ under 2, or under 5 if that zero is sharp. The strongest peak of energy loss can lie far higher. Over 8 eV ε₁ often grazes zero, so the plasmon can be many eV wide, and another zero could have counted. Its energy hasn't been tested against measurement."], "caution": "The crystal's structure or ground state is in some doubt; see the notes after the results.", "values": {"unscreened_plasma_energy_of_free_electrons_eV": 5.38, "lowest_plasmon_eV": 15.57, "interband_onset_eV": null, "reflectance_percent": {"450 nm": 37, "550 nm": 37, "633 nm": 45, "650 nm": 48}, "permittivity_at_633_nm": {"ε1": -1.7, "ε2": 9.4}, "dip_in_reflectance": {"wavelength_nm": 540, "reflectance_percent": 37}, "interband_ε2": {"0.5 eV": 38, "0.75 eV": 53, "1 eV": 30, "1.25 eV": 16, "1.5 eV": 12, "2 eV": 8.8, "3 eV": 11, "5 eV": 14}, "plasmonic_quality_−ε1/ε2_at_633_nm": 0.18, "colour_CIELAB": {"L*": 68, "a*": 5, "b*": 1, "C*": 5}, "sunlight_absorbed_by_an_opaque_piece_percent": 43, "daylight_through_a_10_nm_film_percent": 42, "absorption_of_a_small_sphere_in_water_um2_per_um3": {"400 to 700 nm": 19, "700 to 1350 nm": 7.4}, "mean_interband_ε2_from_800_to_2500_nm": 30}, "structure": {"cell": {"a": 6.131}, "sites": [["Sc", "4a", 0, 0, 0], ["Ni", "4c", 0.25, 0.25, 0.25], ["Ir", "4d", 0.75, 0.75, 0.75], ["Al", "4b", 0.5, 0.5, 0.5]], "relaxed_in": "r²SCAN", "starting_structure": "a calculated one from the Alexandria database"}, "ground_state": {"method": "r²SCAN", "program": "dft", "energy_above_hull_meV_per_atom": 53, "magnetic_order": "ferromagnetic"}, "notes_on_the_results": {"notes": ["The mean ε₁ first rises through zero at 2.05 eV, but with an ε₂ of 9.1 that is too damped to count as a plasmon. The lowest zero that is sharp, or has little loss, is the plasmon at 15.57 eV.", "Up to 8 eV, the mean ε₂ of the transitions between bands has local peaks of 53 at 0.7 eV, 12 at 3.2 eV and 14 at 4.9 eV. It is already over 1 at 0.3 eV, the lowest energy that is looked at, so no onset is given. A clear window, in which it stays under 1 just above the plasmon, is looked for only where the plasmon lies under 5 eV.", "Between 0.5 and 5 eV, a small sphere of it in water absorbs with its most prominent peak at 2.00 eV, where its cross-section for each volume is 22 μm² per μm³ and ε is −0.92 + 9.2i. By 5 eV that cross-section has risen further, to 36. The sphere's plasmon needs ε₁ near −3.5 and a small ε₂.", "The remaining notes are on the crystal's structure and ground state.", "DFT often gives a metal weak moments that the real one lacks, so this one's may not be real."]}, "run_times": {"this_property": ["r²SCAN single point with independent-particle optics (4 atoms, 15×15×15 k-mesh, 60 bands, k·p interpolation between the k-points, spin-polarised): 84 s on 4 vCPUs (AMD EPYC)."]}}